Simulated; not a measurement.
{"formula": "Ba2SrRuO6", "space_group": "Fm-3m", "property": "Bader charges", "method": {"name": "r²SCAN, with Bader's analysis of the density", "program": "our DFT code", "known_error": "In our tests on over 100 crystals, our DFT code's and VASP's mean charges of an element differed by 0.01 e in the median, and by about 0.3 e at most, in perchlorates, where our DFT code's match a calculation with all the electrons."}, "notes": ["A Bader charge is not an oxidation state: in a salt it's usually smaller, and in an alloy it also counts how the atoms share the space.", "Our own script averages the atoms' charges, and gives any maximum of the density on a bond between two like atoms of a non-metal or metalloid to those atoms.", "Electrons between the atoms, as in an electride, count as an atom's unless the density has a maximum there.", "The remaining notes are on the crystal's structure and ground state.", "Without a U, r²SCAN can turn an insulating oxide or halide with moments into a metal.", "r²SCAN can give a metal moments that are too large, or that the real one lacks, and can choose the wrong order."], "caution": "The crystal's structure or ground state is in some doubt; see the notes after the results.", "values": {"mean_charges_e": {"Ba": 1.61, "Sr": 1.56, "Ru": 2.29, "O": -1.18}, "mean_basin_volumes_Å3": {"Ba": 24.2, "Sr": 14.6, "Ru": 9.0, "O": 14.0}}, "structure": {"cell": {"a": 8.546}, "sites": [["Ba", "8c", 0.25, 0.25, 0.25], ["Sr", "4a", 0, 0, 0], ["Ru", "4b", 0.5, 0.5, 0.5], ["O", "24e", 0.2767, 0, 0]], "relaxed_in": "r²SCAN", "starting_structure": "a calculated one from the Alexandria database"}, "ground_state": {"method": "r²SCAN", "program": "our DFT code", "energy_above_hull_meV_per_atom": 14, "magnetic_order": "ferromagnetic"}, "notes_on_the_results": {"notes": ["The remaining notes are on the crystal's structure and ground state.", "Another structure of this formula, one built by analogy with a form of Ba₂SrOsO₆, in space group I4/m, lies 12 meV per atom below the crystal.", "The Ru ions lie on a symmetry axis and, by a rough count from the net moment, may have their d level partly filled. Uniform strains that split it led to no clearly lower state, but no run started from a Jahn–Teller distortion that alternates from ion to ion. So r²SCAN could have missed a gap that needs such a distortion, or an order of the orbitals or charges.", "The ground state leaves out spin–orbit coupling, which is strong on Ru, and can change or remove the moments, and with them the order and any gap."]}, "run_times": {"this_property": ["Our DFT code, r²SCAN single point with Bader charges (10 atoms, 8×8×8 k-mesh, spin-polarised): 55 s on 4 vCPUs (Intel Xeon)."]}}